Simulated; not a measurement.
{"formula": "MnB4", "space_group": "P2_1/c", "property": "the elastic constants, and the bulk, shear and Young's moduli", "method": {"name": "small strains, starting from the crystal as relaxed in rVV10", "program": "VASP 6.6.1", "run_in": "rVV10", "as_run": ["VASP strained the relaxed crystal, in rVV10."], "in_general": "The cell is strained slightly along each independent direction, its atoms are relaxed, and the elastic constants are read from the stresses, in the ground state's own method and magnetic order. The moduli are Hill's means for a dense polycrystal at 0 K. They say how a perfect crystal gives at first, and nothing of when it yields or breaks. Our DFT code, VASP or ABINIT gives the forces and stresses, and our own scripts fit the constants to them. Outside our DFT code they also relax the atoms, and they correct VASP's stress for its cutoff."}, "notes": ["VASP strained the relaxed crystal, in rVV10."], "structure": {"cell": {"a": 5.463, "b": 5.36, "c": 5.494, "beta": 114.99}, "sites": [["Mn", "4e", 0.2294, 0.0005, 0.2235], ["B", "4e", 0.136, 0.6862, 0.362], ["B", "4e", 0.1708, 0.1307, 0.825], ["B", "4e", 0.3369, 0.6306, 0.1588], ["B", "4e", 0.3698, 0.1802, 0.6267]], "relaxed_in": "rVV10", "starting_structure": "a calculated one from the Materials Project"}, "values": {"bulk_modulus_in_GPa": 268, "shear_modulus_in_GPa": 238, "Young's_modulus_in_GPa": 551}, "notes_on_the_results": {"notes": ["Elastic constants in GPa (atoms relaxed under strains of about 2%, x along a and y in the plane of a and b): C₁₁ = 516, C₁₂ = 85.9, C₁₃ = 95.3, C₂₂ = 877, C₂₃ = 97.5, C₃₃ = 525, C₄₄ = 233, C₅₅ = 205, C₆₆ = 228, C₁₅ = 14.2, C₂₅ = −1.9, C₃₅ = −10.0, C₄₆ = −5.3.", "A polycrystal, by Hill's mean: bulk modulus 268 GPa, shear modulus 238 GPa, Young's modulus 551 GPa, Poisson's ratio 0.16."]}, "run_times": {"this_calculation": ["The learned potential PET-OMat, finite-difference Hessian to precondition DFT's relaxation, 8 runs (20 atoms): 12 to 14 s each on 4 vCPUs (AMD EPYC), summing to 1.7 min.", "VASP, rVV10 relaxation in a fixed cell for the elastic constants, 8 runs (20 atoms, 11×11×11 k-mesh): from 16 min (4 steps) to 85 min (6 steps) on 32 vCPUs, summing to 6.3 h.", "Together these used 201 vCPU-hours."]}}